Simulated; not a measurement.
{"series": "Loss of OiPr from M(OiPr)2 as a radical, in the gas", "what_changes": "the central atom, M", "about": "These values are gathered from the members' own records, and the series may have further members that aren't given here. A pair of members is compared in the methods that have both. The methods disagree on it if two put it in opposite orders, each by more than any stated margin, and it's otherwise too close to tell if one is within that margin. Signs are counted likewise. A percentage is null where the mean size is within the margin. Agreement between methods doesn't show that they're right.", "quantities": [{"quantity": "the reaction's enthalpy at 298 K, in kJ/mol", "methods_and_checks": ["Single points, in Gaussian bases, on PBE0-D3(BJ) structures, with shared vibrational and spin–orbit terms. CCSD(T) is in a triple-zeta basis, with MP2's correction to quadruple zeta. A member may never have been made. The check that follows covers only the members that are marked as within it. On 36 measured main-group bond enthalpies (nearly all to H, halogens or alkyls, and none of them to Ga or In), ωB97M-V is off by a mean of 10 kJ/mol (3.1%), and passes the marks that were set beforehand."], "members": [{"member": "Be(OiPr)2", "ωB97M-V": 522.7, "PBE0-D3(BJ)": 491.6, "r²SCAN-D4": 485.0, "ωB97M(2)": 510.3, "CCSD(T)": 523.6}, {"member": "Mg(OiPr)2", "ωB97M-V": 400.3, "PBE0-D3(BJ)": 369.9, "r²SCAN-D4": 370.1, "ωB97M(2)": 385.6, "CCSD(T)": 407.6}, {"member": "Ca(OiPr)2", "ωB97M-V": 408.6, "PBE0-D3(BJ)": 381.0, "r²SCAN-D4": 386.6, "ωB97M(2)": 398.0, "CCSD(T)": 413.9}, {"member": "Sr(OiPr)2", "ωB97M-V": 388.8, "PBE0-D3(BJ)": 362.6, "r²SCAN-D4": 366.5, "ωB97M(2)": 379.1, "CCSD(T)": 392.2}, {"member": "Ba(OiPr)2", "ωB97M-V": 397.1, "PBE0-D3(BJ)": 372.9, "r²SCAN-D4": 376.6, "ωB97M(2)": 386.9, "CCSD(T)": 391.6}, {"member": "Zn(OiPr)2", "ωB97M-V": 355.6, "PBE0-D3(BJ)": 338.3, "r²SCAN-D4": 338.3, "ωB97M(2)": 364.7, "CCSD(T)": 378.0}, {"member": "Cd(OiPr)2", "ωB97M-V": 292.9, "PBE0-D3(BJ)": 271.9, "r²SCAN-D4": 270.1, "ωB97M(2)": 295.7, "CCSD(T)": 300.3}, {"member": "Ge(OiPr)2", "ωB97M-V": 389.8, "PBE0-D3(BJ)": 375.2, "r²SCAN-D4": 376.2, "ωB97M(2)": 400.5, "CCSD(T)": 398.2}, {"member": "Sn(OiPr)2", "ωB97M-V": 346.7, "PBE0-D3(BJ)": 332.9, "r²SCAN-D4": 334.8, "ωB97M(2)": 357.1, "CCSD(T)": 356.2}, {"member": "Pb(OiPr)2", "ωB97M-V": 275.1, "PBE0-D3(BJ)": 264.8, "r²SCAN-D4": 267.0, "ωB97M(2)": 287.0, "CCSD(T)": 287.7}, {"member": "S(OiPr)2", "ωB97M-V": 272.2, "PBE0-D3(BJ)": 257.3, "r²SCAN-D4": 250.4, "ωB97M(2)": 276.5, "CCSD(T)": 275.0}, {"member": "Se(OiPr)2", "ωB97M-V": 243.2, "PBE0-D3(BJ)": 234.3, "r²SCAN-D4": 229.8, "ωB97M(2)": 255.1, "CCSD(T)": 252.6}, {"member": "Te(OiPr)2", "ωB97M-V": 239.7, "PBE0-D3(BJ)": 230.4, "r²SCAN-D4": 226.0, "ωB97M(2)": 252.2, "CCSD(T)": 251.5}], "agreement": {"margin": 4.0, "all methods": {"on_each_member's_sign": {"agree": 13, "disagree": 0}, "on_each_pair's_order": {"agree": 67, "disagree": 3, "too_close_to_tell": 8}}, "PBE0-D3(BJ) against ωB97M-V": {"on_each_member's_sign": {"agree": 13, "disagree": 0}, "on_each_pair's_order": {"agree": 72, "disagree": 1, "too_close_to_tell": 5}, "mean_difference": -19.2, "mean_absolute_difference_as_percent_of_the_mean_size": 5.5, "mean_absolute_difference_in_changes_between_members_as_percent_of_their_mean_size": 10.2}, "r²SCAN-D4 against ωB97M-V": {"on_each_member's_sign": {"agree": 13, "disagree": 0}, "on_each_pair's_order": {"agree": 69, "disagree": 1, "too_close_to_tell": 8}, "mean_difference": -19.6, "mean_absolute_difference_as_percent_of_the_mean_size": 5.6, "mean_absolute_difference_in_changes_between_members_as_percent_of_their_mean_size": 9.7}, "ωB97M(2) against ωB97M-V": {"on_each_member's_sign": {"agree": 13, "disagree": 0}, "on_each_pair's_order": {"agree": 71, "disagree": 2, "too_close_to_tell": 5}, "mean_difference": 1.23, "mean_absolute_difference_as_percent_of_the_mean_size": 2.9, "mean_absolute_difference_in_changes_between_members_as_percent_of_their_mean_size": 13.3}, "CCSD(T) against ωB97M-V": {"on_each_member's_sign": {"agree": 13, "disagree": 0}, "on_each_pair's_order": {"agree": 72, "disagree": 1, "too_close_to_tell": 5}, "mean_difference": 7.36, "mean_absolute_difference_as_percent_of_the_mean_size": 2.4, "mean_absolute_difference_in_changes_between_members_as_percent_of_their_mean_size": 8.0}}}, {"quantity": "the length of the bond that breaks, in Å", "methods_and_checks": ["Relaxed in PBE0-D3(BJ), in the DFT code. On 33 measured gas-phase bond lengths, PBE0-D3(BJ) is off by a mean of 0.009 Å (0.5%), and passes the marks that were set beforehand."], "members": [{"member": "Be(OiPr)2", "PBE0-D3(BJ)": 1.415}, {"member": "Mg(OiPr)2", "PBE0-D3(BJ)": 1.76}, {"member": "Ca(OiPr)2", "PBE0-D3(BJ)": 2.025}, {"member": "Sr(OiPr)2", "PBE0-D3(BJ)": 2.152}, {"member": "Ba(OiPr)2", "PBE0-D3(BJ)": 2.253}, {"member": "Zn(OiPr)2", "PBE0-D3(BJ)": 1.759}, {"member": "Cd(OiPr)2", "PBE0-D3(BJ)": 1.969}, {"member": "Ge(OiPr)2", "PBE0-D3(BJ)": 1.793}, {"member": "Sn(OiPr)2", "PBE0-D3(BJ)": 1.986}, {"member": "Pb(OiPr)2", "PBE0-D3(BJ)": 2.09}, {"member": "S(OiPr)2", "PBE0-D3(BJ)": 1.626}, {"member": "Se(OiPr)2", "PBE0-D3(BJ)": 1.777}, {"member": "Te(OiPr)2", "PBE0-D3(BJ)": 1.943}]}]}